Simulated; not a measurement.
{"film": "amorphous InGaZnO₄ (cooled at 270 K/ps)", "defect": "one added H", "method": "Plane-wave PAW DFT in VASP 6.6.1, with the potentials In_d, Ga_d_GW, Zn, O and H, at 450 eV, in a periodic amorphous cell of about 72 metal atoms, made self-consistent at the one k-point (¼, ¼, ¼). Each run begins with a rough one in PBEsol, which in a charged cell gives a BRMIX warning, as it starts from neutral atoms. Every run is a single point at a structure that r²SCAN relaxed in our DFT code, in a cell that a learned potential had quenched. A defect's structure is a minimum from a search about one site. It needn't be the lowest there, nor its charge the stable one. The cell has one defect for about 100 O, and a uniform background cancels any charge. Its O are matched to the perfect film's by the least movement, which also names any vacant site, and a distance from the defect is from the nearest of that site and its H. The O K edge is the absorption of X-rays by one O's 1s electron, in the dipole approximation, as the mean of three polarisations. The cell is made self-consistent, without spin, with a whole 1s electron or half of one taken from that O and from the cell, in the meta-GGA r²SCAN or LAK. With that density held, the empty levels are found at four special k-points. A line's energy is its level, plus the cost in total energy of the whole hole in the same functional, plus one constant for each method, which puts crystalline ZnO's highest peak at 537.6 eV, the median of seven published spectra, which span 1.1 eV. Lines are Gaussians, 1 eV wide at half height, and there are no vibrations or excitations of a second electron. Everything is for 528 to 548 eV. The edge is where the cross-section first reaches 0.25 Mb, the mean energy is weighted by it, and a peak is a maximum that stands out by 3% of the highest. An initial-state shift is the depth of r²SCAN's 1s level with no hole, less the mean in the perfect cell. For that, the levels of the half of the atoms that lie furthest from the defect are aligned with the perfect cell's. The O is the hydroxyl's, or at a vacancy the one within 4 Å whose level the vacancy changes most, up or down. It's compared with the O at the same site of the perfect film. A film's spectrum would be the mean over all its O. The initial-state shifts aren't corrected for the charged defect's periodic images or background. In, Ga and Zn count as bonded to O within 2.65, 2.35 and 2.5 Å, and to H within 2.45, 2.2 and 2.25, and H to O within 1.3.", "film's_making": "The film is modelled by 8 cubic, periodic and stoichiometric cells of 168 atoms, with no surface and no hydrogen of their own. A learned potential cooled each from a melt, at 270 K/ps from 1,900 to 700 K, at no pressure. r²SCAN relaxed the cells to zero pressure, though a cube keeps a shear stress of about 1 GPa, and aged them: it put a vacancy (neutral, and +2) or a proton at each O, or a hydride beside each metal atom, relaxed, undid that and relaxed again, and kept any form that was over 0.04 eV lower with no O–O or metal–metal bond. A wider search can still find lower ones. A sputtered or ALD film isn't made so, and its structure may differ.", "known_errors": "At three sites in r²SCAN with a whole hole, a 3×3×3 mesh in place of the four k-points changed the cross-section by 1% on average, and moved the edge and peaks by at most 0.1 eV, though a faint peak can come or go. No larger cell was tried, and no second code has repeated a spectrum.", "lab_check": "Six measured peaks of crystalline β-Ga₂O₃, In₂O₃ and Mg(OH)₂ were compared with our nearest ones. On the scale that we had fixed beforehand, from the highest peaks of ZnO and MgO, r²SCAN's with a whole hole were 1.0 eV off on average, or 30% of the peaks' spacing, which misses our bar of 15%. That matched different peaks of MgO, so after seeing the spectra we set the scale here on ZnO alone. On it the miss is 0.5 eV (15%) with a whole hole in either functional, which is no fresh test. Half a hole does as well on the oxides, but gives no separate first peak in the hydroxide. The heights weren't checked, and we found no measured spectrum of a film like these or of a defect.", "series": "O K edges: added H atoms in amorphous InGaZnO₄ (cooled at 270 K/ps)", "cell": {"name": "cell 1, site 158", "atoms_with_no_defect": "In24 Ga24 Zn24 O96", "side_Å": 13.06, "film's_density_g/cm³": 5.75}, "charge": "+1", "hydrogen_is": "a hydroxyl", "atoms_within_4_Å_of_the_defect_or_described_below,_by_their_numbers_in_this_cell,_xyz_in_Å": "H 168: 0.00 0.00 0.00; O 158: 0.34 0.48 0.78; O 136: -1.56 -0.40 -1.16; Zn 58: -0.58 2.22 0.41; In 3: -0.31 -0.83 2.37; O 93: 0.53 -2.33 1.16; O 151: -0.49 2.26 -1.56; Zn 67: 2.14 -1.83 0.26; In 7: -0.42 -1.66 -2.34; Zn 61: -2.89 -1.00 0.23; Ga 43: -1.89 1.13 -2.15; O 121: 1.47 -2.22 -1.59; O 86: 0.93 0.00 -3.11; In 12: 2.56 1.84 0.82; O 97: 3.21 -0.15 0.73; O 114: -2.34 -1.09 2.08; O 84: 0.89 3.01 1.49; O 102: -2.34 2.66 0.88; In 4: 1.33 2.05 -2.77; O 123: -1.04 -3.45 -1.17; Ga 31: -0.44 -3.78 0.56; O 105: 2.83 2.29 -1.28; O 159: -0.48 0.99 3.73", "O": "atom 158", "is": "a hydroxyl's O", "neighbours_(and_how_many_O_each_metal_has)": "Zn at 2.00 Å (4 O), In at 2.16 Å (5 O), In at 2.60 Å (6 O); H at 0.977 Å", "from_the_defect_Å": 0.98, "in_the_perfect_film": "Zn at 1.92 Å (4 O), In at 2.07 Å (5 O), In at 2.20 Å (6 O)", "moved_from_there_Å": 0.34, "initial-state_shift_in_r²SCAN_eV": 0.97, "of_which_the_change_from_the_perfect_film_eV": 1.39, "absorption_in_the_perfect_film": {"cross-section_in_Mb_at_every_0.5_eV_from_528_eV": {"r²SCAN, whole hole": "0.00 0.00 0.00 0.00 0.02 0.07 0.17 0.32 0.57 0.85 1.04 1.05 0.87 0.74 0.68 0.63 0.57 0.53 0.56 0.61 0.63 0.56 0.51 0.51 0.47 0.44 0.41 0.37 0.38 0.39 0.37 0.35 0.35 0.36 0.36 0.36 0.38 0.43 0.46 0.49 0.53", "r²SCAN, half a hole": "0.00 0.00 0.00 0.01 0.04 0.10 0.20 0.35 0.54 0.77 1.04 1.11 1.01 0.94 0.88 0.78 0.70 0.70 0.73 0.75 0.73 0.68 0.66 0.63 0.61 0.55 0.48 0.46 0.47 0.43 0.41 0.40 0.40 0.40 0.40 0.40 0.46 0.49 0.51 0.55 0.56", "LAK, whole hole": "0.00 0.00 0.00 0.00 0.03 0.08 0.18 0.34 0.59 0.88 1.06 1.02 0.85 0.73 0.67 0.59 0.52 0.51 0.56 0.59 0.59 0.52 0.48 0.47 0.44 0.42 0.40 0.36 0.37 0.38 0.36 0.35 0.35 0.35 0.35 0.35 0.38 0.43 0.46 0.49 0.53"}, "peaks_in_eV_(and_Mb)": {"r²SCAN, whole hole": "533.3 (1.08), 537.8 (0.63)", "r²SCAN, half a hole": "533.3 (1.12), 537.6 (0.75)", "LAK, whole hole": "533.1 (1.07), 537.7 (0.60)"}, "edge_eV": {"r²SCAN, whole hole": 531.3, "r²SCAN, half a hole": 531.18, "LAK, whole hole": 531.25}, "mean_energy_eV": {"r²SCAN, whole hole": 538.37, "r²SCAN, half a hole": 538.44, "LAK, whole hole": 538.34}}, "absorption_with_the_defect": {"cross-section_in_Mb_at_every_0.5_eV_from_528_eV": {"r²SCAN, whole hole": "0.00 0.00 0.00 0.00 0.00 0.00 0.00 0.00 0.01 0.03 0.12 0.31 0.59 0.79 0.97 1.31 1.38 1.03 0.88 0.84 0.76 0.80 0.89 0.90 0.86 0.75 0.63 0.52 0.43 0.40 0.40 0.35 0.33 0.34 0.32 0.32 0.34 0.35 0.38 0.39 0.40", "r²SCAN, half a hole": "0.00 0.00 0.00 0.00 0.00 0.00 0.00 0.00 0.02 0.06 0.15 0.31 0.49 0.60 0.69 0.82 0.94 0.97 1.00 0.94 0.83 0.88 0.99 1.05 1.11 1.12 1.01 0.80 0.66 0.60 0.52 0.46 0.47 0.43 0.39 0.39 0.39 0.41 0.42 0.42 0.47", "LAK, whole hole": "0.00 0.00 0.00 0.00 0.00 0.00 0.00 0.00 0.01 0.03 0.11 0.28 0.57 0.82 1.05 1.38 1.39 1.00 0.83 0.79 0.72 0.74 0.84 0.87 0.83 0.74 0.62 0.51 0.42 0.39 0.40 0.37 0.33 0.34 0.33 0.32 0.33 0.34 0.36 0.38 0.39"}, "peaks_in_eV_(and_Mb)": {"r²SCAN, whole hole": "535.8 (1.43), 539.3 (0.91)", "r²SCAN, half a hole": "537.0 (1.00), 540.3 (1.13)", "LAK, whole hole": "535.7 (1.47), 539.4 (0.87)"}, "edge_eV": {"r²SCAN, whole hole": 533.37, "r²SCAN, half a hole": 533.34, "LAK, whole hole": 533.43}, "mean_energy_eV": {"r²SCAN, whole hole": 539.17, "r²SCAN, half a hole": 539.8, "LAK, whole hole": 539.14}}, "change_from_the_perfect_film_eV": {"edge": {"r²SCAN, whole hole": 2.08, "r²SCAN, half a hole": 2.16, "LAK, whole hole": 2.17}, "mean energy": {"r²SCAN, whole hole": 0.8, "r²SCAN, half a hole": 1.36, "LAK, whole hole": 0.8}}, "run_times": ["r²SCAN ground state, with core levels and field gradients, in VASP, 2 runs (168 to 169 atoms): 793 to 1,062 s each on 16 vCPUs (AMD EPYC).", "r²SCAN single point with a core hole, and its absorption at that density, in VASP, 2 runs (168 to 169 atoms): 2,196 to 2,689 s each on 16 vCPUs (AMD EPYC, Intel Xeon).", "r²SCAN single point with half a core hole, and its absorption at that density, in VASP, 2 runs (168 to 169 atoms): 1,549 to 3,183 s each on 16 vCPUs (AMD EPYC, Intel Xeon).", "LAK single point with a core hole, and its absorption at that density, in VASP, 2 runs (168 to 169 atoms): 2,067 to 2,473 s each on 16 vCPUs (AMD EPYC, Intel Xeon).", "LAK ground state, with core levels and field gradients, in VASP, 2 runs (168 to 169 atoms): 595 to 1,327 s each on 16 vCPUs (Intel Xeon)."]}